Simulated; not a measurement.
{"material": "amorphous SiO₂/largely crystalline HfO₂ with an oxide layer of 75% Mo and 25% P", "family": "dipole layers between amorphous silica and largely crystalline hafnia", "design": {"dopant": "Mo", "codopant": "P", "share": 25}, "added_cations_1e14_per_cm2": {"Mo": 5.44, "P": 1.81}, "method": "Learned potentials made this structure. NEP89 quenched the two films, and PET-MAD relaxed them, and then, with every mass set to 25 u, melted the middle of the stack at 5000 K, held it at 3200 K for 4.5 ps, cooled it to 1400 K in 9 ps and then to 100 K, and relaxed it. r²SCAN at 500 eV (PAW, Γ point, dipole correction) then relaxed it for up to 12 steps, towards 0.12 eV/Å. Atoms tagged 0 stayed where the potentials put them, and those tagged 2 moved as one body. The undoped stacks' and crystalline oxides' values were calculated beforehand in the DFT code, with the same PAW files. A threshold shift is the vacuum step of a blank, which is the same stack with a layer of HfO₂, less this stack's. In trials with P alone, no chain of bonds joined the silica to the hafnia in 3 of 16 cells. The shift of such a cell is that of two separate faces with the oxide between them, and not of a bonded gate stack.", "check_against_measurements": "This method missed its check: for six elements, differences between mean shifts were 0.32 V off, where 0.25 was allowed and predicting no change gives 0.44. That supports a large change's direction, and not its size. The other quantities are unchecked. No measured shift was compared for Mo. No measured shift was compared for P.", "limits": "There is no silicon channel, gate metal or fixed charge, and the layer was put at the interface by hand. The potentials have no explicit long-range electrostatics. PET-MAD's energies favour large dipoles more than r²SCAN's do, so it probably exaggerates differences between layers. The slab's free faces can set its gap. The melt's height is fixed by an assumed volume for each oxide, which the added thickness mostly repeats.", "note": "This is one small glass. Its step scatters from glass to glass by 0.6 to 1.2 V, depending on the layer, so only the mean of many is a prediction. A state's shares are as the DFT code divides it among the atoms, and another division would give other shares.", "zero_of_the_shifts": "The blank only adds HfO₂ to HfO₂, which should shift nothing, yet its vacuum step lies 0.26 ± 0.05 V from that of the stack with no layer, for an unknown cause. So the zero of these shifts is unsure by about that much, and those from the blank were mostly more negative than the measured ones. This layer's mean shift is negative from the blank and positive from the stack with no layer, so the calculation doesn't show which way it moves a threshold.", "r2SCAN": {"vacuum_step_hafnia_less_silica_eV": -1.321, "slab_gap_eV": 2.314, "highest_filled_state_shares": {"O": 0.95, "Si": 0.0, "Hf": 0.04, "Mo": 0.0, "P": 0.0}, "lowest_empty_state_shares": {"O": 0.37, "Si": 0.02, "Hf": 0.0, "Mo": 0.61, "P": 0.0}, "threshold_shift_V": 0.323, "largest_force_left_eV_per_angstrom": 0.113, "dopants": {"Mo": {"effective_coordination_number": 4.02, "oxygen_bond_angstrom": 1.793, "share_of_its_oxygens_on_Si": 0.13, "share_of_its_oxygens_on_Hf": 0.35}, "P": {"effective_coordination_number": 3.88, "oxygen_bond_angstrom": 1.536, "share_of_its_oxygens_on_Si": 0.12, "share_of_its_oxygens_on_Hf": 0.5}}, "Si_O_Si_bridges": 46, "oxygens_on_one_Si": 4, "O_O_bonds": 0}, "structure_from_the_learned_potentials": {"cell_angstrom": [10.5, 10.5, 31.0], "elements": "O O Si Si Si Si O Si O O O Si O O O O O O O O Si Si Si Si O O O O O O O Si O O O O O O Si O Si O O O Si Si Si Si O O Si Si Si O O O Si O O O O O O Si Si Si O O O O O O Hf O O O Hf O Hf O O Hf Hf O Hf O O O O Hf O Hf Hf O O O O O O O O O O O O O O O O Hf O O Hf Hf O Hf O O O O Hf Hf Hf O Hf Hf Hf Hf O O O O O O Hf O O O O Hf Hf O O Hf Mo O O O O O O O O O O O Mo O O Mo O O O O O Mo O Mo O O O Mo P P O", "tags": "0100001111100111010100100100001000100110110110111110111110110001001100001121112222212221222111221122212121111112122221121212122112112221121121211111111111111111111111111111111", "positions_angstrom": [[1.488, 1.186, 7.071], [3.597, 1.451, 10.097], [5.208, 3.607, 6.416], [2.001, 6.512, 8.636], [0.108, 1.765, 7.766], [2.524, 10.424, 6.846], [10.028, 1.374, 12.24], [0.016, 8.379, 11.489], [10.442, 3.787, 12.914], [4.324, 0.727, 12.472], [4.33, 3.385, 11.906], [10.142, 4.735, 8.066], [2.964, 9.984, 8.364], [9.771, 8.111, 10.026], [4.828, 9.685, 10.38], [4.136, 0.718, 17.083], [0.076, 7.246, 5.272], [8.573, 3.116, 11.237], [6.92, 10.474, 6.284], [9.276, 8.142, 12.523], [5.449, 0.636, 6.618], [6.545, 5.991, 6.557], [1.514, 3.599, 12.702], [3.738, 6.014, 6.28], [5.057, 3.62, 8.032], [6.667, 4.146, 10.175], [7.717, 6.801, 5.801], [5.443, 2.107, 5.939], [2.614, 6.814, 5.448], [1.752, 9.341, 5.914], [2.463, 7.215, 9.998], [5.653, 4.68, 9.095], [9.348, 0.839, 7.257], [1.266, 7.563, 7.64], [7.314, 8.149, 10.814], [9.539, 5.99, 7.245], [3.376, 6.123, 7.865], [3.169, 8.802, 12.109], [9.254, 2.734, 12.612], [9.103, 8.836, 6.387], [4.499, 9.693, 11.981], [0.147, 1.471, 9.438], [10.342, 3.314, 7.286], [1.102, 7.338, 12.079], [3.693, 4.806, 11.397], [9.23, 7.217, 6.201], [3.597, 1.926, 11.672], [7.996, 7.266, 12.026], [4.37, 5.129, 9.984], [9.084, 4.532, 9.228], [10.179, 0.629, 10.806], [4.172, 0.146, 9.243], [2.648, 7.371, 11.604], [4.917, 6.634, 14.742], [7.6, 0.356, 16.895], [6.2, 2.372, 15.97], [8.188, 4.479, 10.535], [7.96, 9.428, 8.481], [0.647, 9.867, 11.233], [8.705, 10.478, 10.594], [6.523, 4.466, 5.99], [3.907, 4.44, 5.852], [3.986, 0.092, 6.098], [8.387, 9.028, 9.949], [1.427, 7.761, 6.024], [8.323, 10.082, 7.055], [2.106, 2.129, 12.312], [2.072, 4.527, 11.484], [5.176, 6.732, 6.09], [1.083, 5.178, 8.676], [6.45, 5.825, 8.208], [5.37, 0.556, 8.237], [7.625, 1.659, 21.567], [9.944, 0.973, 18.059], [7.556, 4.18, 23.906], [9.177, 3.81, 17.989], [3.741, 5.335, 18.024], [9.373, 5.437, 22.014], [7.557, 7.961, 25.285], [0.562, 6.714, 23.703], [4.057, 4.185, 23.915], [5.808, 5.296, 24.189], [4.055, 7.964, 25.29], [7.116, 8.355, 20.759], [5.807, 0.052, 24.197], [0.557, 4.184, 23.915], [9.307, 1.415, 25.677], [3.973, 0.384, 20.139], [2.306, 1.42, 25.685], [4.057, 2.716, 25.309], [5.807, 1.417, 25.675], [0.616, 6.796, 21.623], [7.66, 6.695, 21.603], [5.632, 2.886, 21.379], [2.307, 9.112, 25.722], [2.307, 3.864, 25.728], [9.723, 9.368, 15.913], [0.127, 6.897, 17.414], [9.303, 3.86, 25.727], [0.56, 9.438, 23.905], [4.049, 1.466, 23.722], [4.372, 5.292, 20.001], [2.305, 6.669, 25.668], [4.41, 7.21, 17.4], [7.555, 1.462, 23.72], [9.23, 0.281, 22.065], [9.508, 2.789, 21.733], [5.811, 5.895, 22.089], [5.547, 4.486, 17.793], [9.347, 4.159, 20.226], [3.352, 3.234, 18.153], [4.045, 6.714, 23.704], [5.798, 9.762, 20.289], [0.559, 7.962, 25.29], [5.809, 9.108, 25.717], [2.307, 0.058, 24.203], [7.557, 9.435, 23.899], [2.333, 2.737, 21.475], [7.565, 0.245, 14.373], [4.055, 9.439, 23.905], [3.916, 6.586, 21.532], [0.557, 2.715, 25.309], [3.99, 1.731, 21.651], [9.308, 6.665, 25.657], [2.42, 9.487, 20.374], [9.307, 5.296, 24.189], [2.306, 5.302, 24.194], [6.09, 4.072, 19.707], [5.844, 0.34, 22.06], [5.81, 3.862, 25.728], [7.78, 2.94, 20.007], [2.339, 0.233, 22.1], [5.805, 6.668, 25.655], [0.559, 1.467, 23.722], [7.557, 2.713, 25.305], [2.237, 5.531, 22.067], [2.209, 8.021, 21.727], [9.306, 9.105, 25.715], [7.619, 5.434, 20.017], [0.694, 1.647, 21.554], [9.308, 0.052, 24.198], [4.339, 8.317, 20.532], [7.555, 6.708, 23.701], [9.269, 9.512, 20.371], [5.903, 7.942, 14.475], [5.728, 9.429, 18.237], [8.096, 2.801, 13.729], [4.59, 9.128, 15.511], [3.702, 6.254, 12.171], [0.595, 0.056, 20.263], [2.569, 5.107, 16.343], [9.305, 2.104, 15.934], [2.794, 9.264, 18.208], [5.715, 2.125, 18.75], [7.087, 8.097, 15.899], [8.716, 8.793, 18.498], [7.719, 1.717, 15.229], [7.625, 0.281, 20.097], [0.45, 2.881, 19.484], [4.7, 2.328, 17.322], [9.436, 7.987, 21.67], [3.687, 2.97, 15.592], [0.087, 5.816, 19.775], [1.253, 2.972, 16.347], [7.09, 7.036, 13.339], [8.322, 9.26, 16.819], [2.234, 6.47, 18.884], [10.391, 2.568, 17.707], [2.063, 4.093, 14.16], [5.571, 9.038, 12.992], [8.347, 5.791, 11.456], [4.292, 8.971, 17.302], [0.745, 6.846, 18.729], [2.406, 3.774, 15.639], [0.641, 8.129, 19.677]]}, "structure_after_r2SCAN": {"cell_angstrom": [10.5, 10.5, 31.0], "elements": "O O Si Si Si Si O Si O O O Si O O O O O O O O Si Si Si Si O O O O O O O Si O O O O O O Si O Si O O O Si Si Si Si O O Si Si Si O O O Si O O O O O O Si Si Si O O O O O O Hf O O O Hf O Hf O O Hf Hf O Hf O O O O Hf O Hf Hf O O O O O O O O O O O O O O O O Hf O O Hf Hf O Hf O O O O Hf Hf Hf O Hf Hf Hf Hf O O O O O O Hf O O O O Hf Hf O O Hf Mo O O O O O O O O O O O Mo O O Mo O O O O O Mo O Mo O O O Mo P P O", "tags": "0100001111100111010100100100001000100110110110111110111110110001001100001121112222212221222111221122212121111112122221121212122112112221121121211111111111111111111111111111111", "positions_angstrom": [[1.488, 1.186, 7.071], [3.626, 1.435, 10.122], [5.208, 3.607, 6.416], [2.001, 6.512, 8.636], [0.108, 1.765, 7.766], [2.524, 10.424, 6.846], [10.12, 1.462, 12.162], [0.095, 8.439, 11.463], [10.646, 3.676, 13.239], [4.486, 0.683, 12.465], [4.41, 3.35, 11.911], [10.142, 4.735, 8.066], [2.964, 9.984, 8.364], [9.817, 8.186, 10.012], [4.859, 9.666, 10.362], [4.503, 0.385, 17.234], [0.076, 7.246, 5.272], [8.625, 3.379, 11.522], [6.92, 10.474, 6.284], [9.361, 8.241, 12.507], [5.449, 0.636, 6.618], [6.545, 5.991, 6.557], [1.693, 3.478, 12.879], [3.738, 6.014, 6.28], [5.057, 3.62, 8.032], [6.712, 4.172, 10.167], [7.717, 6.801, 5.801], [5.443, 2.107, 5.939], [2.614, 6.814, 5.448], [1.752, 9.341, 5.914], [2.495, 7.199, 9.993], [5.653, 4.68, 9.095], [9.348, 0.839, 7.257], [1.266, 7.563, 7.64], [7.355, 8.279, 10.851], [9.539, 5.99, 7.245], [3.376, 6.123, 7.865], [3.247, 8.785, 12.104], [9.398, 2.767, 12.755], [9.103, 8.836, 6.387], [4.607, 9.639, 11.984], [0.199, 1.522, 9.418], [10.342, 3.314, 7.286], [1.151, 7.373, 12.054], [3.72, 4.758, 11.427], [9.23, 7.217, 6.201], [3.707, 1.872, 11.703], [8.098, 7.36, 11.989], [4.364, 5.083, 9.995], [9.114, 4.436, 9.238], [10.256, 0.678, 10.769], [4.172, 0.146, 9.243], [2.702, 7.366, 11.598], [5.123, 6.475, 14.701], [8.089, 0.044, 17.046], [6.606, 2.03, 16.159], [8.225, 4.552, 10.55], [7.96, 9.428, 8.481], [0.728, 9.92, 11.195], [8.774, 10.558, 10.552], [6.523, 4.466, 5.99], [3.907, 4.44, 5.852], [3.986, 0.092, 6.098], [8.433, 9.101, 9.947], [1.427, 7.761, 6.024], [8.323, 10.082, 7.055], [2.238, 2.021, 12.401], [2.117, 4.437, 11.624], [5.176, 6.732, 6.09], [1.083, 5.178, 8.676], [6.45, 5.825, 8.208], [5.37, 0.556, 8.237], [8.133, 1.169, 21.685], [10.635, 0.526, 17.978], [8.077, 3.669, 24.026], [9.618, 3.322, 18.126], [4.284, 5.023, 18.128], [9.883, 4.928, 22.127], [8.078, 7.45, 25.405], [1.082, 6.203, 23.823], [4.578, 3.675, 24.035], [6.328, 4.786, 24.309], [4.576, 7.453, 25.41], [7.657, 7.882, 20.858], [6.328, -0.459, 24.317], [1.078, 3.674, 24.035], [9.827, 0.904, 25.798], [4.479, -0.104, 20.27], [2.826, 0.909, 25.805], [4.577, 2.205, 25.429], [6.328, 0.906, 25.795], [1.125, 6.284, 21.744], [8.183, 6.208, 21.718], [6.123, 2.411, 21.525], [2.828, 8.601, 25.842], [2.827, 3.353, 25.848], [10.005, 8.881, 15.942], [0.681, 6.383, 17.532], [9.824, 3.349, 25.847], [1.08, 8.928, 24.025], [4.57, 0.956, 23.842], [4.862, 4.857, 20.119], [2.826, 6.159, 25.788], [4.835, 6.913, 17.449], [8.076, 0.951, 23.84], [9.735, -0.237, 22.179], [10.027, 2.276, 21.808], [6.333, 5.389, 22.191], [6.057, 4.135, 17.946], [9.844, 3.662, 20.302], [3.785, 2.948, 18.231], [4.566, 6.204, 23.824], [6.307, 9.279, 20.392], [1.079, 7.451, 25.41], [6.33, 8.597, 25.837], [2.828, -0.453, 24.323], [8.078, 8.924, 24.019], [2.84, 2.222, 21.578], [7.96, -0.038, 14.485], [4.576, 8.928, 24.025], [4.42, 6.108, 21.66], [1.077, 2.204, 25.43], [4.508, 1.237, 21.776], [9.829, 6.154, 25.777], [2.911, 9.01, 20.506], [9.828, 4.785, 24.309], [2.827, 4.791, 24.314], [6.575, 3.653, 19.864], [6.36, -0.163, 22.172], [6.331, 3.351, 25.848], [8.241, 2.484, 20.161], [2.843, -0.274, 22.224], [6.326, 6.157, 25.776], [1.079, 0.956, 23.842], [8.077, 2.202, 25.426], [2.754, 5.036, 22.188], [2.705, 7.525, 21.836], [9.826, 8.594, 25.835], [8.143, 4.981, 20.121], [1.203, 1.136, 21.682], [9.829, -0.459, 24.318], [4.861, 7.841, 20.669], [8.076, 6.198, 23.821], [9.745, 8.999, 20.479], [6.069, 7.822, 14.495], [6.169, 9.085, 18.318], [8.306, 2.586, 13.921], [4.798, 8.918, 15.607], [3.731, 6.227, 12.161], [1.081, -0.417, 20.365], [3.108, 4.833, 16.443], [9.745, 1.768, 15.99], [3.208, 8.881, 18.351], [6.095, 1.75, 18.898], [7.285, 7.907, 15.911], [9.137, 8.371, 18.552], [8.127, 1.408, 15.374], [8.134, -0.179, 20.201], [0.971, 2.437, 19.54], [5.11, 1.985, 17.448], [9.948, 7.481, 21.795], [4.12, 2.665, 15.66], [0.612, 5.32, 19.887], [1.702, 2.743, 16.416], [7.25, 7.006, 13.304], [8.644, 8.89, 16.91], [2.764, 6.08, 19.08], [10.924, 2.177, 17.774], [2.454, 3.891, 14.27], [5.628, 8.957, 13.043], [8.449, 5.956, 11.289], [4.687, 8.68, 17.406], [1.261, 6.378, 18.863], [2.873, 3.52, 15.721], [1.089, 7.658, 19.796]]}, "run_times": ["melt and quench of 2 cells with the learned potential PET-MAD, 64 runs (175 atoms): 2,249 to 5,786 s each on 4 vCPUs (AMD EPYC, Intel Xeon).", "r²SCAN relaxation, 127 runs (175 atoms): 171 to 1,363 s each on 16 vCPUs (AMD EPYC, Intel Xeon).", "HSE06 single point, 3 runs (175 atoms): 626 to 751 s each on 16 vCPUs (AMD EPYC).", "r²SCAN relaxation (175 atoms): 1,046 s on 16 vCPUs (Intel Xeon)."]}